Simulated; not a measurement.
{"formula": "BaTe", "space_group": "Fm-3m", "property": "surface energy and band edges", "of": {"face": "(2 1 0)", "termination": "BaTe, with BaTe at 1.57 Å beneath it as cut"}, "method": {"name": "r²SCAN+rVV10 on a slab, with HSE06 for the band edges that are marked so", "program": "dft", "known_error": "In our tests on ten faces, ionisation energies were on average 0.4 eV off in HSE06 and 0.8 in r²SCAN, and up to 1.1 and 1.7 too low (MgO), and seven faces' affinities 0.3 and 0.4 eV off on average, and up to 0.9 and 1.2; the surface energy is untested."}, "notes": ["The cut breaks 10.9 Ba–Te (3.51 Å) bonds per nm², for the two new faces together.", "The slab is bare and stoichiometric. A learned potential (PET-OMat) chose its cut and starting positions, from which r²SCAN+rVV10 relaxed it, with its middle held. A reconstruction may have been missed.", "The remaining notes are on the crystal's structure and ground state.", "The gap in r²SCAN+rVV10 is typically 20 to 30% too narrow, by our tests.", "With spin–orbit coupling a gap in r²SCAN+rVV10 is usually too narrow, so it needn't be nearer the real one than the gap without."], "structure": {"cell": {"a": 7.016}, "sites": [["Ba", "4a", 0, 0, 0], ["Te", "4b", 0.5, 0.5, 0.5]], "relaxed_in": "r²SCAN+rVV10", "starting_structure": "a measured one from the Crystallography Open Database", "slab": {"atoms": 28, "thickness_A": 22.0, "surface_cell": {"a": 7.02, "b": 8.59, "gamma": 114.1}}}, "values": {"surface_energy_J_per_m2": 0.56, "ionisation_energy_eV": 4.6, "electron_affinity_eV": 2.68, "ionisation_energy_hse06_eV": 4.81, "electron_affinity_hse06_eV": 2.5, "gap_at_face_eV": 1.91, "tensile_surface_stress_averaged_over_directions_N_per_m": 0.3, "outer_atoms_move_out_from_slab_middle_A": {"Ba": -0.13, "Te": 0.01}}, "measured": ["Measured on BaTe (cubic, Fm-3m): electron affinity 1.43 eV (298 K).", "Measured on BaTe (cubic, Fm-3m): ionisation energy 4.8 eV (298 K, photoelectric threshold)."], "ground_state": {"method": "r²SCAN+rVV10", "program": "dft", "energy_above_hull_meV_per_atom": 0, "magnetic_order": "none"}, "notes_on_the_results": {"notes": ["The values leave out spin–orbit coupling, which takes the crystal's gap from 1.91 to 1.65 eV, and can move both band edges.", "Another cut of this face gives 0.57 J/m²."]}, "run_times": {"this_property": ["The learned potential PET-OMat, first guess at the structure, which DFT may not use (2 atoms): 8 s on 4 vCPUs (Intel Xeon).", "The learned potential PET-OMat, screening and relaxations of candidate slabs, 3 runs (at most 128 atoms): from 23 s (1 face) to 40 s (8 faces) on 16 vCPUs (AMD EPYC), summing to 91 s.", "r²SCAN+rVV10 relaxation in a fixed cell, 2 runs (16 k-points, cell with vacuum): 19 s (8 atoms, 5 steps) and 22 s (12 atoms, 4 steps) on 4 vCPUs (AMD EPYC).", "r²SCAN+rVV10 relaxation in a fixed cell, 8 runs (cell with vacuum): from 10 s (12 atoms, 12 k-points, 4 steps) to 87 s (56 atoms, 6 k-points, 5 steps) on 16 vCPUs (AMD EPYC), summing to 4.3 min.", "r²SCAN+rVV10 single point, 14 runs: from 6 s (2 atoms, 175 k-points) to 35 s (20 atoms, 9 k-points, cell with vacuum) on 4 vCPUs (AMD EPYC), summing to 3.5 min.", "r²SCAN+rVV10 single point, 6 runs (cell with vacuum): from 14 s (24 atoms, 9 k-points) to 47 s (56 atoms, 6 k-points) on 16 vCPUs (AMD EPYC), summing to 2.5 min.", "r²SCAN+rVV10 single point with band energies, 5 runs (cell with vacuum): from 12 s (12 atoms, 25 k-points, bands at 17 k-points) to 2.2 min (56 atoms, 6 k-points, bands at 14 k-points) on 16 vCPUs (AMD EPYC), summing to 4.2 min.", "r²SCAN+rVV10 single point with band energies (2 atoms, 5×5×5 k-mesh, bands at 1 k-point): 5 s on 4 vCPUs (AMD EPYC).", "HSE06 single point with band energies (2 atoms, 5×5×5 k-mesh, bands at 1 k-point): 4 s on 16 vCPUs (AMD EPYC).", "HSE06 single point, 5 runs (cell with vacuum): from 13 s (8 atoms, 9 k-points) to 75 s (40 atoms, 2 k-points) on 16 vCPUs (AMD EPYC), summing to 3.2 min.", "Together these used 4.5 vCPU-hours.", "These runs were for 5 cuts of its faces together."]}}